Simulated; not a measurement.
{"formula": "Cu2CdSiTe4", "space_group": "I-42m", "property": "point defect", "of": {"defect": "P on Si's site"}, "method": {"name": "r²SCAN+rVV10 supercell at one k-point, searched from several starting structures in PBEsol, corrected for its size, and set against HSE06's band edges", "program": "VASP 6.6.1, with our DFT code for the band edges and the permittivity, and pydefect 0.10.1 for the correction", "known_error": "Twenty donors' levels were 0.15 eV from measured ones on average, but the seven deeper than 0.1 eV were 0.4 off and the worst 1.4; formation energies were 0.5 eV off for Schottky and Frenkel pairs, nearly all in halides, and a like calculation of neutral oxygen vacancies was 0.8 eV off."}, "notes": ["Charges from +1 to −1 were calculated, in a supercell of 48 atoms whose images lie 11.3 Å apart. There, at one mean-value k-point, away from Γ, VASP relaxed eight defect structures with PBEsol, and then, with r²SCAN+rVV10, the best at each charge that the defect held. A relaxation stops, often at its first step in the second functional, once it is predicted to gain under 4 meV more in the first or 8 meV in the second, and that gain is counted. One that runs out of steps may have up to 50 meV left. The size correction (after Kumagai and Oba) uses a static permittivity of 12.4 to 12.6 by axis.", "Only the nearest neighbours are listed, so longer bonds may be left out.", "The remaining notes are on the crystal's structure and ground state.", "r²SCAN+rVV10 puts Cu's and Ag's filled d levels too high, so such a compound's gap is typically 0.6 to 1.1 eV too narrow, and can close.", "With spin–orbit coupling a gap in r²SCAN+rVV10 is usually too narrow, so it needn't be nearer the real one than the gap without."], "caution": "Some of these results are doubtful; see the notes after them.", "structure": {"cell": {"a": 6.116, "c": 11.785}, "sites": [["Cu", "4d", 0, 0.5, 0.25], ["Cd", "2a", 0, 0, 0], ["Si", "2b", 0, 0, 0.5], ["Te", "8i", 0.2299, 0.2299, 0.3652]], "relaxed_in": "r²SCAN+rVV10", "starting_structure": "a calculated one from the Materials Project"}, "values": {"host_band_gap_eV": 1.29, "stable_charges": [1, 0, -1], "transition_levels": [{"charges": "+1/0", "above_valence_band_eV": 0.63, "below_conduction_band_eV": 0.67}, {"charges": "0/-1", "above_valence_band_eV": 1.03, "below_conduction_band_eV": 0.27}], "formation_energy_with_fermi_level_at_valence_band_top_eV": {"+1": 1.2, "0": 1.83, "-1": 2.85}, "formation_energy_with_fermi_level_in_mid_gap_eV": 1.83, "growth_for_these_energies": {"favours_the_defect": "most", "chemical_potentials_from_elements_at_0_K_eV": {"P": -0.49, "Si": -0.02}, "in_equilibrium_with": ["the phases into which the crystal would decompose, in its place", "solid CdTe from the Materials Project", "solid Si₂Te₃ from our own calculations", "solid Cu₃SiTe₄ from Alexandria", "solid CuSi₂P₃ from Alexandria"]}, "unpaired_electrons": {"+1": 0, "0": 1, "-1": 0}, "capture_of_a_carrier": {"charge_before": 1, "captures": "electron", "zero_phonon_line_eV": 0.67, "relaxation_energy_eV": 0.12, "mean_phonon_energy_meV": 17, "huang_rhys_factor": 7.0, "classical_barrier_to_nonradiative_capture_eV": 0.64, "emission_peak_if_radiative_eV": 0.55, "emission_width_at_300_K_eV": 0.19}}, "ground_state": {"method": "r²SCAN+rVV10", "program": "our DFT code", "energy_above_hull_meV_per_atom": 8, "magnetic_order": "none"}, "notes_on_the_results": {"notes": ["Aligned by the mean electrostatic potential, HSE06's valence-band top lies 0.43 eV below r²SCAN+rVV10's, and its conduction-band bottom 0.12 eV above r²SCAN+rVV10's, whose gap is 0.75 eV with the supercell's settings. These values leave out spin–orbit coupling, which narrows the ground state's gap by 0.17 eV. Unless it is said below, a deep level stays put while those edges move, so its depth changes by that edge's shift.", "At a charge of +1, it has 4 Te at 2.56 Å, where Si had 4 Te at 2.55 Å. At a charge of 0, with one unpaired electron and 67% of the atoms' spin on four Te and one P, it has 4 Te at 2.61 Å, where Si had 4 Te at 2.55 Å. At a charge of −1, it has 4 Te at 2.67 to 2.72 Å, where Si had 4 Te at 2.55 Å.", "These energies put the crystal 8 meV per atom above its competing phases of other formulas, which is within the functional's error, so it is taken as level with them, which narrows the chemical potentials' range or fixes them.", "At a charge of +1 the defect can capture an electron from the conduction-band bottom, which frees 0.67 eV. The atoms then move, by 2.4 amu^½ Å in mass-weighted distance, and give 0.12 eV to phonons, so the emission peaks at 0.55 eV. Of that relaxation, 0.02 eV is the correction for the cell's size, mostly for the ions' polarisation beyond it. The motion and its forces are only those within the cell. By the forces that set off that motion, the phonons' mean energy is 17 meV, and so the Huang–Rhys factor is 7.0. That makes the band 0.10 eV wide at half its height in the cold, and 0.19 eV at 300 K. The two states' parabolas cross 0.64 eV up, which is the classical barrier to capture without light. Any error in HSE06's gap passes into these energies. Stiff modes rule the phonons' mean energy, so the Huang–Rhys factor is a lower bound. In our tests in GaN, this method's emission peaks were 0.15 to 0.9 eV too low.", "Not every starting structure settled in the search for a distortion that traps an electron at a charge of +1, so a lower state at a charge of 0 may have been missed."]}, "run_times": {"this_property": ["Our DFT code, r²SCAN single point, 2 runs (8 atoms): 11 s (75 k-points) and 17 s (200 k-points) on 4 vCPUs (Intel Xeon).", "Our DFT code, r²SCAN single point with band energies, 3 runs (8 atoms, 5×5×5 k-mesh): from 7 s (bands at 4 k-points) to 17 s (bands at 70 k-points) on 4 vCPUs (AMD EPYC), summing to 32 s.", "Our DFT code, HSE06 single point with band energies (8 atoms, 75 k-points, bands at 3 k-points): 75 s on 16 vCPUs (Intel Xeon).", "Our DFT code, r²SCAN DFPT Γ-point phonons, permittivity and Born charges with their ground state (8 atoms, 200 k-points, further k-points of its own for the field's response): 4.3 min on 4 vCPUs (Intel Xeon 6975P-C).", "pydefect, finite-size charge corrections, 9 runs: 1 to 3 s each on 4 vCPUs, summing to 18 s.", "Its runs, timed or not, include those on the perfect crystal, and any on an element, but not those behind its hull of competing phases."]}}